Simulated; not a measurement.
{"formula": "La4Ni3O10", "space_group": "Cmce", "property": "magnetic ground state among collinear orders", "method": {"name": "r²SCAN+U (U = 2.4 eV on Ni)", "program": "dft", "known_error": "On oxides and halides with a U in our tests, it told rightly whether a magnet has a net moment or is an antiferromagnet in 158 of 184, missed measured ordered moments by 0.3 μB on average, and gave an order to 10 of 11 that really have none. Its competing phases and elements may have used one too. Put on one zero, their energies agreed within 0.13 meV per atom in nine of ten, but about one magnetic run in fifty ended in another state."}, "notes": ["The moments are spins alone, and a site's is that within a sphere whose radius is about 0.4 of its atom's shortest bond.", "A label such as Ni1 counts that element's sites, in the structure's order.", "The polarisation is averaged over about 0.1 eV."], "caution": "Some of these results are doubtful; see the notes after them.", "values": {"magnetic_order": "ferromagnetic", "kind_of_order_is_decided_in_this_method": false, "net_moment_μB_per_formula_unit": 4.0, "magnetisation_T": 0.22, "site_moments_μB": {"Ni1": 1.16, "Ni2": 1.42, "O1": -0.05, "O4": -0.04, "O5": 0.04}, "spin_polarisation_at_fermi_level_percent": 100, "whole_band_gap_of_the_insulating_spin_eV": 2.67, "list_of_orders": [{"order": "parallel spins", "energy_meV_per_magnetic_atom": 0}, {"order": "spins opposed in none of the Ni2–Ni2 pairs at 3.85 Å, none of the Ni1–Ni1 pairs at 3.87 Å, none of the Ni1–Ni2 pairs at 3.88 Å and all of the Ni2–Ni2 pairs at 6.77 Å", "energy_meV_per_magnetic_atom": 0.1}, {"order": "spins opposed in none of the Ni2–Ni2 pairs at 3.85 Å, none of the Ni1–Ni1 pairs at 3.87 Å, half of the Ni1–Ni2 pairs at 3.88 Å and all of the Ni2–Ni2 pairs at 6.77 Å", "energy_meV_per_magnetic_atom": 21}, {"order": "spins opposed in all of the Ni2–Ni2 pairs at 3.85 Å, all of the Ni1–Ni1 pairs at 3.87 Å, all of the Ni1–Ni2 pairs at 3.88 Å and none of the Ni2–Ni2 pairs at 6.77 Å (0.4 to 1.4 μB on Ni)", "energy_meV_per_magnetic_atom": 249}]}, "structure": {"cell": {"a": 5.423, "b": 27.914, "c": 5.519}, "sites": [["La", "8f", 0, 0.0678, 0.4983], ["La", "8f", 0, 0.1989, 0.4891], ["Ni", "4a", 0, 0, 0], ["Ni", "8f", 0, 0.1388, 0.9979], ["O", "8e", 0.25, 0.0101, 0.25], ["O", "8e", 0.25, 0.1323, 0.25], ["O", "8e", 0.25, 0.3533, 0.25], ["O", "8f", 0, 0.0675, 0.9359], ["O", "8f", 0, 0.2165, 0.0443]], "relaxed_in": "r²SCAN+U (U = 2.4 eV on Ni)", "starting_structure": "a measured one from the Crystallography Open Database"}, "ground_state": {"method": "r²SCAN+U", "program": "dft", "energy_above_hull_meV_per_atom": 0}, "notes_on_the_results": {"notes": ["By their coarse meshes of k-points, the list's energies can be several meV off.", "The magnetic order is undecided, since the lowest states are too close to rank with confidence. One of them has opposed spins and no net moment, and the values are for another. The pairs that O bridges at over 140° are Ni–O–Ni at 3.85 Å (167°) and 3.88 Å (160 to 169°).", "This is the lowest state found from 24 collinear starts. The list's distances and energies, per Ni, are from rougher runs with fewer k-points, on the structure relaxed from parallel spins. With the full k-points, and relaxed only where that promised a gain, the best other state lies within 0.1 meV per Ni of it. The list leaves out further states, from +54 up.", "The electrons with a U may settle in several states, and this is the lowest that a search found in this cell.", "It is a half-metal, with its gap in the minority spin.", "The crystal comes out as a metal with its U, which suits insulators: a U favours moments, and an order of charges or orbitals that would open a gap can be missed."]}}